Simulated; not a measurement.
{"material": "amorphous SiO₂/largely crystalline HfO₂ with an oxide layer of 50% Be and 50% Nb, at 10.9×10¹⁴ cations/cm²", "family": "thinner and thicker dipole layers between amorphous silica and largely crystalline hafnia", "design": {"dopant": "Nb", "codopant": "Be", "share": 50, "cations": 12}, "added_cations_1e14_per_cm2": {"Be": 5.44, "Nb": 5.44}, "method": "Learned potentials made this structure. NEP89 quenched the two films, and PET-MAD relaxed them, and then, with every mass set to 25 u, melted the middle of the stack at 5000 K, held it at 3200 K for 4.5 ps, cooled it to 1400 K in 9 ps and then to 100 K, and relaxed it. r²SCAN at 500 eV (PAW, Γ point, dipole correction) then relaxed it for up to 12 steps, towards 0.12 eV/Å. Atoms tagged 0 stayed where the potentials put them, and those tagged 2 moved as one body. The undoped stacks' and crystalline oxides' values were calculated beforehand in the DFT code, with the same PAW files. A threshold shift is the vacuum step of a blank, which is the same stack with a layer of HfO₂, less this stack's. The blank's layer has as many cations as this one. What HSE06 adds to the blank is taken from a blank with eight. No cell was tested for whether bonds still join the silica to the hafnia.", "check_against_measurements": "At this dose the method failed its check. With La, Al and Y, mean shifts from the blank were 0.37 V off, where predicting no shift gives 0.29, though the three came out in the measured order. From the stack with no layer, which wasn't the check's zero, they were 0.20 V off. The measured values were interpolated or scaled from other doses, and the other elements and quantities are unchecked at this one. No measured shift was compared for Be. No measured shift was compared for Nb.", "limits": "There is no silicon channel, gate metal or fixed charge, and the layer was put at the interface by hand. The potentials have no explicit long-range electrostatics. PET-MAD's energies favour large dipoles more than r²SCAN's do, so it probably exaggerates differences between layers. The slab's free faces can set its gap. The melt's height is fixed by an assumed volume for each oxide, which the added thickness mostly repeats.", "note": "This is one small glass. Its step scatters from glass to glass by 0.6 to 1.2 V, depending on the layer, so only the mean of many is a prediction. A state's shares are as the DFT code divides it among the atoms, and another division would give other shares.", "zero_of_the_shifts": "The blank only adds HfO₂ to HfO₂, which should shift nothing, yet its vacuum step lies 0.41 ± 0.05 V from that of the stack with no layer, for an unknown cause. So the zero of these shifts is unsure by about that much, and those from the blank were mostly more negative than the measured ones. This layer's mean shift is negative from the blank and positive from the stack with no layer, so the calculation doesn't show which way it moves a threshold.", "threshold_shift_of_all_cells_V": {"mean": -0.128, "standard_error": 0.07, "cells": 126, "mean_from_the_stack_with_no_layer": 0.292}, "r2SCAN": {"vacuum_step_hafnia_less_silica_eV": -2.169, "slab_gap_eV": 2.723, "highest_filled_state_shares": {"Si": 0.04, "O": 0.94, "Hf": 0.0, "Nb": 0.0, "Be": 0.02}, "lowest_empty_state_shares": {"Si": 0.0, "O": 0.32, "Hf": 0.04, "Nb": 0.63, "Be": 0.01}, "threshold_shift_V": -0.393, "largest_force_left_eV_per_angstrom": 0.074, "dopants": {"Be": {"effective_coordination_number": 3.42, "oxygen_bond_angstrom": 1.598, "share_of_its_oxygens_on_Si": 0.26, "share_of_its_oxygens_on_Hf": 0.74}, "Nb": {"effective_coordination_number": 4.88, "oxygen_bond_angstrom": 1.929, "share_of_its_oxygens_on_Si": 0.31, "share_of_its_oxygens_on_Hf": 0.58}}, "Si_O_Si_bridges": 42, "oxygens_on_one_Si": 12, "O_O_bonds": 0}, "structure_from_the_learned_potentials": {"cell_angstrom": [10.5, 10.5, 30.0], "elements": "Si O O O O O Si Si Si O O Si O O O O Si O Si O O Si Si O O O Si O O Si O O Si Si O Si O Si O O Si Si Si O O O O O Si O O O O O O O O O Si O O O Si O Si O Si O O O Si O Hf Hf Hf O O O O O O O O O O O O Hf Hf Hf O O Hf Hf Hf O Hf Hf O Hf Hf O O O O O Hf O O O Hf Hf O Hf O O O Hf O Hf O O O O O O O O Hf O O O O O O Hf Hf Hf O Hf O O O O O O Nb Be Nb Be O O Be Be O O O O O O Nb O O Be Nb Be O O O O Nb O O O O O Nb", "tags": "111000101110100101011000000101000111100011001001010100101011011010010101222211222112211111121122212121211122111121112212211112222212212122211122111111111111111111111111111111111", "positions_angstrom": [[9.059, 4.77, 11.386], [9.029, 5.404, 9.924], [4.192, 0.539, 9.795], [1.648, 9.165, 5.715], [3.771, 7.743, 5.337], [7.476, 1.032, 5.978], [3.863, 0.31, 13.946], [8.667, 5.42, 8.391], [7.55, 6.667, 13.471], [3.696, 0.792, 12.406], [4.16, 5.669, 14.318], [5.131, 8.196, 6.124], [0.56, 1.712, 12.57], [7.151, 5.95, 8.272], [3.136, 3.356, 7.281], [7.072, 0.136, 17.953], [9.757, 3.975, 6.369], [8.414, 5.806, 12.409], [4.71, 3.02, 7.253], [4.964, 1.196, 14.722], [1.831, 4.322, 9.535], [0.182, 9.459, 6.331], [2.316, 7.725, 6.034], [6.136, 0.165, 8.001], [9.752, 8.157, 5.994], [8.655, 4.036, 7.558], [6.038, 0.501, 6.441], [2.462, 9.378, 11.088], [9.465, 2.635, 5.564], [1.514, 5.06, 10.977], [4.958, 1.707, 6.315], [1.26, 6.576, 5.614], [10.224, 6.617, 6.179], [2.663, 7.772, 11.113], [0.219, 8.856, 15.841], [6.09, 2.324, 14.536], [8.658, 7.747, 14.101], [5.891, 5.716, 7.283], [1.317, 1.88, 8.582], [0.708, 3.971, 7.086], [5.562, 1.204, 9.23], [2.947, 6.012, 13.292], [0.189, 0.71, 8.741], [9.818, 6.382, 7.75], [6.635, 1.442, 10.421], [0.458, 9.828, 7.907], [9.933, 0.17, 5.615], [4.322, 9.248, 14.091], [9.016, 1.282, 6.332], [0.14, 4.506, 11.632], [6.062, 6.858, 6.108], [10.411, 0.41, 10.309], [9.345, 1.273, 7.952], [4.539, 5.926, 8.174], [3.754, 7.467, 9.996], [2.402, 7.455, 7.644], [6.48, 2.4, 12.963], [9.585, 5.311, 5.441], [3.905, 10.241, 11.174], [8.018, 9.99, 15.653], [4.741, 8.423, 7.695], [2.652, 4.856, 12.155], [10.089, 0.562, 11.887], [5.104, 2.772, 8.797], [7.428, 2.05, 11.693], [5.697, 9.625, 5.618], [1.774, 3.389, 8.151], [1.442, 6.722, 10.856], [5.662, 4.224, 6.683], [8.63, 7.94, 17.223], [3.788, 7.325, 8.451], [5.104, 9.287, 11.541], [4.405, 4.471, 24.223], [7.905, 9.724, 24.241], [6.154, 1.807, 23.126], [7.905, 0.692, 22.849], [2.818, 7.524, 21.107], [6.996, 5.501, 17.387], [6.156, 8.43, 24.61], [4.406, 3.218, 22.638], [7.908, 8.473, 22.656], [3.94, 7.411, 18.861], [2.995, 7.904, 16.111], [6.152, 5.619, 24.656], [6.151, 0.373, 24.662], [3.684, 9.943, 19.558], [6.074, 1.816, 20.953], [2.512, 5.926, 18.409], [4.616, 8.594, 20.564], [5.57, 5.967, 18.9], [5.982, 6.942, 20.95], [4.405, 0.691, 22.841], [8.197, 4.14, 18.627], [1.073, 3.722, 20.466], [4.404, 9.726, 24.238], [0.904, 0.692, 22.842], [0.904, 4.473, 24.228], [7.566, 0.686, 20.114], [4.407, 8.471, 22.654], [6.724, 8.864, 16.935], [7.903, 4.471, 24.226], [1.0, 5.835, 19.959], [2.655, 0.376, 24.659], [6.414, 9.599, 20.749], [6.411, 7.916, 18.706], [3.786, 4.947, 19.779], [2.656, 7.061, 23.135], [9.651, 3.179, 24.601], [9.375, 1.222, 20.925], [1.597, 5.74, 16.568], [4.6, 3.141, 20.386], [1.025, 8.003, 20.565], [9.658, 8.432, 24.612], [7.75, 7.963, 20.42], [9.594, 4.199, 20.15], [6.288, 7.437, 12.957], [7.905, 5.947, 22.843], [9.654, 1.81, 23.13], [0.844, 1.893, 19.458], [9.656, 7.062, 23.136], [2.656, 5.62, 24.656], [4.387, 5.441, 17.274], [8.718, 9.384, 19.483], [9.69, 7.186, 21.052], [2.706, 2.603, 21.015], [2.656, 3.18, 24.594], [0.9, 3.219, 22.644], [9.656, 0.375, 24.663], [2.655, 1.808, 23.124], [7.904, 3.22, 22.641], [1.571, 3.964, 18.383], [9.654, 5.62, 24.656], [0.906, 5.944, 22.842], [1.361, 7.859, 18.427], [0.905, 8.47, 22.654], [10.187, 9.083, 17.905], [0.905, 9.726, 24.237], [6.155, 7.062, 23.134], [6.154, 3.178, 24.595], [3.198, 9.11, 17.781], [0.621, 9.791, 19.858], [8.406, 6.252, 19.292], [4.406, 5.944, 22.837], [2.655, 8.432, 24.608], [10.011, 0.965, 15.002], [1.954, 0.154, 17.488], [9.494, 9.314, 14.578], [5.087, 8.354, 12.745], [5.524, 5.506, 15.62], [8.406, 6.458, 17.606], [7.187, 5.618, 14.669], [5.692, 7.515, 15.775], [1.978, 6.905, 15.533], [4.38, 8.492, 15.502], [5.505, 3.647, 15.246], [9.351, 3.019, 17.146], [3.899, 2.275, 18.609], [6.321, 4.241, 19.634], [4.794, 9.591, 16.741], [7.728, 2.198, 18.699], [2.188, 1.897, 18.066], [10.268, 9.75, 12.852], [3.497, 7.33, 12.46], [9.764, 5.817, 20.09], [0.354, 4.231, 16.548], [0.086, 0.705, 20.149], [1.648, 2.579, 16.341], [8.237, 3.386, 11.315], [7.39, 2.028, 15.454], [0.246, 3.778, 14.738], [8.282, 1.289, 16.947], [9.838, 0.461, 17.568], [2.392, 0.712, 14.576], [8.532, 0.943, 12.126], [1.677, 6.49, 14.114], [9.566, 5.403, 17.306], [0.907, 1.902, 14.43]]}, "structure_after_r2SCAN": {"cell_angstrom": [10.5, 10.5, 30.0], "elements": "Si O O O O O Si Si Si O O Si O O O O Si O Si O O Si Si O O O Si O O Si O O Si Si O Si O Si O O Si Si Si O O O O O Si O O O O O O O O O Si O O O Si O Si O Si O O O Si O Hf Hf Hf O O O O O O O O O O O O Hf Hf Hf O O Hf Hf Hf O Hf Hf O Hf Hf O O O O O Hf O O O Hf Hf O Hf O O O Hf O Hf O O O O O O O O Hf O O O O O O Hf Hf Hf O Hf O O O O O O Nb Be Nb Be O O Be Be O O O O O O Nb O O Be Nb Be O O O O Nb O O O O O Nb", "tags": "111000101110100101011000000101000111100011001001010100101011011010010101222211222112211111121122212121211122111121112212211112222212212122211122111111111111111111111111111111111", "positions_angstrom": [[9.073, 4.624, 11.358], [9.027, 5.309, 9.921], [4.214, 0.478, 9.846], [1.648, 9.165, 5.715], [3.771, 7.743, 5.337], [7.476, 1.032, 5.978], [3.91, 0.059, 13.986], [8.667, 5.42, 8.391], [7.515, 6.44, 13.456], [3.771, 0.64, 12.476], [4.179, 5.409, 14.281], [5.131, 8.196, 6.124], [0.587, 1.461, 12.602], [7.151, 5.95, 8.272], [3.136, 3.356, 7.281], [7.064, -0.218, 17.984], [9.757, 3.975, 6.369], [8.409, 5.626, 12.397], [4.71, 3.02, 7.253], [5.045, 0.896, 14.765], [1.845, 4.316, 9.514], [0.182, 9.459, 6.331], [2.316, 7.725, 6.034], [6.136, 0.165, 8.001], [9.752, 8.157, 5.994], [8.655, 4.036, 7.558], [6.038, 0.501, 6.441], [2.479, 9.292, 11.161], [9.465, 2.635, 5.564], [1.517, 4.981, 10.97], [4.958, 1.707, 6.315], [1.26, 6.576, 5.614], [10.224, 6.617, 6.179], [2.66, 7.681, 11.147], [0.208, 8.516, 15.825], [6.144, 2.045, 14.566], [8.604, 7.522, 14.096], [5.891, 5.716, 7.283], [1.317, 1.88, 8.582], [0.708, 3.971, 7.086], [5.55, 1.186, 9.234], [2.972, 5.823, 13.272], [0.189, 0.71, 8.741], [9.818, 6.382, 7.75], [6.627, 1.382, 10.425], [0.458, 9.828, 7.907], [9.933, 0.17, 5.615], [4.335, 8.989, 14.126], [9.016, 1.282, 6.332], [0.156, 4.381, 11.604], [6.062, 6.858, 6.108], [10.428, 0.332, 10.296], [9.345, 1.273, 7.952], [4.539, 5.926, 8.174], [3.724, 7.42, 9.999], [2.402, 7.455, 7.644], [6.537, 2.197, 13.005], [9.585, 5.311, 5.441], [3.945, 10.132, 11.205], [8.029, 9.672, 15.691], [4.741, 8.423, 7.695], [2.678, 4.713, 12.102], [10.092, 0.362, 11.876], [5.104, 2.772, 8.797], [7.459, 1.902, 11.701], [5.697, 9.625, 5.618], [1.774, 3.389, 8.151], [1.429, 6.641, 10.909], [5.662, 4.224, 6.683], [8.636, 7.56, 17.236], [3.788, 7.325, 8.451], [5.115, 9.138, 11.572], [4.391, 4.019, 24.238], [7.891, 9.271, 24.256], [6.141, 1.354, 23.141], [7.891, 0.239, 22.864], [2.794, 7.103, 21.12], [6.992, 5.136, 17.373], [6.142, 7.977, 24.625], [4.392, 2.766, 22.653], [7.895, 8.02, 22.671], [3.951, 7.037, 18.889], [3.018, 7.568, 16.139], [6.139, 5.166, 24.67], [6.138, -0.08, 24.677], [3.675, 9.549, 19.63], [6.061, 1.397, 20.959], [2.528, 5.552, 18.407], [4.607, 8.177, 20.595], [5.572, 5.572, 18.898], [5.978, 6.522, 20.958], [4.391, 0.238, 22.856], [8.195, 3.755, 18.641], [1.064, 3.341, 20.489], [4.39, 9.273, 24.253], [0.89, 0.24, 22.857], [0.891, 4.02, 24.243], [7.564, 0.276, 20.123], [4.393, 8.018, 22.669], [6.743, 8.516, 16.97], [7.889, 4.018, 24.241], [0.987, 5.447, 19.968], [2.641, -0.077, 24.674], [6.416, 9.177, 20.763], [6.418, 7.515, 18.708], [3.801, 4.55, 19.764], [2.642, 6.608, 23.15], [9.637, 2.726, 24.616], [9.379, 0.79, 20.949], [1.611, 5.385, 16.56], [4.602, 2.735, 20.386], [1.01, 7.602, 20.576], [9.644, 7.979, 24.626], [7.749, 7.555, 20.435], [9.59, 3.812, 20.164], [6.247, 7.199, 12.943], [7.892, 5.494, 22.858], [9.64, 1.357, 23.145], [0.835, 1.514, 19.478], [9.642, 6.61, 23.151], [2.643, 5.167, 24.671], [4.372, 5.114, 17.262], [8.726, 8.964, 19.496], [9.679, 6.757, 21.07], [2.7, 2.231, 21.014], [2.642, 2.727, 24.609], [0.886, 2.766, 22.659], [9.642, -0.078, 24.678], [2.641, 1.356, 23.139], [7.89, 2.767, 22.656], [1.571, 3.594, 18.398], [9.641, 5.167, 24.671], [0.892, 5.491, 22.857], [1.371, 7.472, 18.436], [0.891, 8.017, 22.669], [10.198, 8.694, 17.899], [0.891, 9.273, 24.252], [6.142, 6.609, 23.149], [6.14, 2.725, 24.61], [3.22, 8.749, 17.829], [0.634, 9.399, 19.874], [8.397, 5.851, 19.298], [4.392, 5.492, 22.852], [2.641, 7.979, 24.623], [10.021, 0.628, 15.012], [1.953, -0.229, 17.526], [9.508, 9.052, 14.566], [5.068, 8.15, 12.744], [5.519, 5.214, 15.603], [8.394, 6.078, 17.616], [7.161, 5.359, 14.63], [5.698, 7.219, 15.776], [2.002, 6.578, 15.553], [4.388, 8.204, 15.533], [5.521, 3.357, 15.263], [9.381, 2.646, 17.171], [3.899, 1.882, 18.612], [6.319, 3.829, 19.609], [4.8, 9.257, 16.796], [7.792, 1.806, 18.751], [2.18, 1.519, 18.084], [10.235, 9.518, 12.815], [3.498, 7.174, 12.473], [9.765, 5.421, 20.097], [0.37, 3.884, 16.588], [0.095, 0.304, 20.161], [1.626, 2.208, 16.373], [8.283, 3.227, 11.322], [7.431, 1.739, 15.499], [0.283, 3.448, 14.77], [8.304, 0.929, 16.973], [9.843, 0.077, 17.601], [2.431, 0.432, 14.604], [8.541, 0.765, 12.106], [1.7, 6.237, 14.121], [9.567, 5.039, 17.32], [0.924, 1.591, 14.452]]}, "run_times": ["melt and quench of 2 cells with the learned potential PET-MAD, 64 runs (177 atoms): 2,100 to 5,420 s each on 4 vCPUs (AMD EPYC, Intel Xeon).", "r²SCAN relaxation, 127 runs (177 atoms): 115 to 738 s each on 16 vCPUs (AMD EPYC, Intel Xeon).", "HSE06 single point, 4 runs (177 atoms): 435 to 541 s each on 16 vCPUs (AMD EPYC)."]}